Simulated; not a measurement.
{"formula": "YWN3", "space_group": "Pmc2_1", "property": "electronic permittivity and Born charges", "method": {"name": "HSE06 perturbation theory, with the ions held, on the structure from r²SCAN", "program": "dft", "known_error": "In our tests of HSE06 on 19 crystals without moments, the electronic permittivity was typically 2% from the measured one, and at worst 35% too low."}, "notes": ["The indices and the reflectance, at normal incidence, hold well below the gap and above the vibrations, and the polarisability is by Clausius and Mossotti's relation. A single permittivity is a mean over directions, and the single index and the reflectance follow from the mean electronic permittivity. The principal indices are listed lowest first, and the birefringence is their spread.", "Tensors have x along a and y in the plane of a and b, and a Born tensor is that of the atom at its site's listed position, with a row for each direction of the field. An element's sites are numbered in the structure's order.", "The structure's stability wasn't tested in HSE06.", "The values leave out spin–orbit coupling.", "The remaining notes are on the crystal's structure and ground state.", "The gap in r²SCAN is typically 20 to 30% too narrow, by our tests.", "With spin–orbit coupling a gap in r²SCAN is usually too narrow, so it needn't be nearer the real one than the gap without."], "caution": "The crystal's structure or ground state is in some doubt; see the notes after the results.", "structure": {"cell": {"a": 3.576, "b": 5.96, "c": 6.075}, "sites": [["Y", "2a", 0, 0.1538, 0], ["W", "2b", 0.5, 0.3088, 0.4706], ["N", "2a", 0, 0.2293, 0.373], ["N", "2b", 0.5, 0.1043, 0.7016], ["N", "2b", 0.5, 0.4162, 0.0949]], "relaxed_in": "r²SCAN", "starting_structure": "a calculated one from the Materials Project"}, "values": {"electronic_permittivity": 7.58, "refractive_index": 2.75, "principal_refractive_indices": [2.6, 2.82, 2.834], "birefringence": 0.234, "reflectance_below_the_gap": 0.218, "electronic_polarisability_Å3_per_formula_unit": 10.6, "electronic_permittivity_tensor": [[7.95, 0, 0], [0, 8.03, 0], [0, 0, 6.76]], "born_charges_e": [{"site": "Y", "mean": 3.96, "tensor": [[3.44, 0, 0], [0, 4.55, 0.16], [0, 0.54, 3.89]]}, {"site": "W", "mean": 6.16, "tensor": [[7.56, 0, 0], [0, 6.32, -1.46], [0, -0.24, 4.61]]}, {"site": "N1", "mean": -3.8, "tensor": [[-6.42, 0, 0], [0, -2.27, 0.04], [0, -0.5, -2.71]]}, {"site": "N2", "mean": -3.3, "tensor": [[-2.75, 0, 0], [0, -3.88, 1.67], [0, 1.32, -3.26]]}, {"site": "N3", "mean": -3.03, "tensor": [[-1.83, 0, 0], [0, -4.71, 1.62], [0, 0.97, -2.54]]}]}, "ground_state": {"method": "r²SCAN", "program": "dft", "energy_above_hull_meV_per_atom": 37, "magnetic_order": "none"}, "notes_on_the_results": {"notes": ["The remaining notes are on the crystal's structure and ground state.", "The crystal lies 37 meV per atom above another structure of this formula, one from our own calculations in space group Pnma."]}, "run_times": {"this_property": ["HSE06 single point (10 atoms, 45 k-points): 17 s on 16 vCPUs (Intel Xeon).", "HSE06 DFPT permittivity and Born charges with their ground state (10 atoms, 45 k-points, further k-points of its own for the field's response): 67 s on 16 vCPUs (Intel Xeon).", "Together these used 22 vCPU-minutes."]}}